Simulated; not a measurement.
{"formula": "NiPdS2", "space_group": "P-4m2", "property": "electric field gradients and quadrupole couplings", "method": {"name": "r²SCAN", "program": "our DFT code", "known_error": "In our tests on 74 crystals, 83 quadrupole couplings of various elements lay typically 10% from the measured ones, and within 25% four times in five, though small ones can be far off."}, "notes": ["The gradients are for atoms at rest. Vzz is the tensor's principal value of largest size. A coupling is the size of eQVzz/h, for the isotope's tabulated quadrupole moment Q (Stone, IAEA, INDC(NDS)-0833, 2021). A site's number counts its element's sites in the structure's order.", "The gradient at Ni is less sure than the known error says. In our repeats of gradients over 0.3 × 10²¹ V/m² that passed our other checks, our DFT code's and VASP's sizes differed by over a quarter at 17 of 48 sites of Ni and 12 of 44 of Ir, against 4% of all others."], "caution": "Some of these results are doubtful; see the notes after them.", "structure": {"cell": {"a": 3.379, "c": 12.022}, "sites": [["Ni", "2g", 0, 0.5, 0.118], ["Pd", "2g", 0, 0.5, 0.6319], ["S", "1a", 0, 0, 0], ["S", "1d", 0, 0, 0.5], ["S", "2e", 0, 0, 0.2349]], "relaxed_in": "r²SCAN", "starting_structure": "a calculated one, made by putting other elements into a structure from the Materials Project or the Crystallography Open Database and relaxing it with the learned potential PET-OMat"}, "values": {"sites": {"Ni": {"Vzz_1e21_V_per_m2": -11.2, "asymmetry": 0.02, "isotope": "61Ni", "quadrupole_coupling_size_MHz": 43.9, "highest_NQR_line_MHz": 21.9}, "Pd": {"Vzz_1e21_V_per_m2": null}, "S1": {"Vzz_1e21_V_per_m2": 4.04, "asymmetry": 0.0, "Vzz_axis": "along c", "isotope": "33S", "quadrupole_coupling_size_MHz": 6.78, "highest_NQR_line_MHz": 3.39}, "S2": {"Vzz_1e21_V_per_m2": 4.68, "asymmetry": 0.0, "Vzz_axis": "along c", "isotope": "33S", "quadrupole_coupling_size_MHz": 7.86, "highest_NQR_line_MHz": 3.93}, "S3": {"Vzz_1e21_V_per_m2": 4.54, "asymmetry": 0.01, "Vzz_axis": "along c", "isotope": "33S", "quadrupole_coupling_size_MHz": 7.61, "highest_NQR_line_MHz": 3.81}}}, "ground_state": {"method": "r²SCAN", "program": "our DFT code", "energy_above_hull_meV_per_atom": 42, "magnetic_order": "none"}, "notes_on_the_results": {"notes": ["In 10²¹ V/m², Vzz comes out as −3.06 (asymmetry 0.17) at Pd. That isn't given as a value, since it's what is left of large parts that cancel, on which our codes have disagreed.", "By Löwdin's projections, S1's p orbital along the axis of Vzz holds 1.44 electrons, and the two across it 1.59 each on average; S2's p orbital along the axis of Vzz holds 1.43 electrons, and the two across it 1.54 each on average; S3's p orbital along the axis of Vzz holds 1.43 electrons, and the two across it 1.56 each on average. These counts move charge from anions to cations, so they compare only between sites with like neighbours, and to about 0.03 electron. In our tests an imbalance of under 0.2 electron followed the gradient poorly.", "At Ni, a coarser mesh of k-points may change the gradient by up to a quarter, or by 0.04 × 10²¹ V/m² where it is small.", "The remaining notes are on the crystal's structure and ground state.", "The ground state's bands, in r²SCAN, touch or overlap only slightly, and that functional can close a real gap."]}, "run_times": {"this_property": ["Our DFT code, r²SCAN single point with electric field gradients (8 atoms, 2,890 k-points): 20 s on 16 vCPUs (AMD EPYC).", "Our DFT code, r²SCAN single point with electric field gradients (8 atoms, 1,352 k-points): 44 s on 4 vCPUs (AMD EPYC).", "Our DFT code, r²SCAN single point (8 atoms, 676 k-points): 34 s on 4 vCPUs (AMD EPYC).", "Together these used 11 vCPU-minutes."]}}